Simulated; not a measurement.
{"formula": "Mg5Ag4Ga4", "space_group": "I4/m", "property": "electric field gradients and quadrupole couplings", "method": {"name": "r²SCAN", "program": "dft", "known_error": "In our tests on 74 crystals, 83 quadrupole couplings of various elements lay typically 10% from the measured ones, and within 25% four times in five, though small ones can be far off."}, "notes": ["The gradients are for atoms at rest. Vzz is the tensor's principal value of largest size. A coupling is the size of eQVzz/h, for the isotope's tabulated quadrupole moment Q (Stone, IAEA, INDC(NDS)-0833, 2021). A site's number counts its element's sites in the structure's order."], "caution": "Some of these results are doubtful; see the notes after them.", "structure": {"cell": {"a": 11.165, "c": 3.952}, "sites": [["Mg", "2a", 0, 0, 0], ["Mg", "8h", 0.2918, 0.368, 0], ["Ag", "8h", 0.0595, 0.2357, 0], ["Ga", "8h", 0.1031, 0.5817, 0]], "relaxed_in": "r²SCAN", "starting_structure": "a calculated one from the Alexandria database"}, "values": {"sites": {"Mg1": {"Vzz_1e21_V_per_m2": 2.4, "asymmetry": 0.0, "isotope": "25Mg", "quadrupole_coupling_size_MHz": 11.5, "highest_NQR_line_MHz": 3.46}, "Mg2": {"Vzz_1e21_V_per_m2": 0.37, "asymmetry": 0.97, "isotope": "25Mg", "quadrupole_coupling_size_MHz": 1.77, "highest_NQR_line_MHz": 0.47}, "Ag": {"Vzz_1e21_V_per_m2": -1.94, "asymmetry": 0.17}, "Ga": {"Vzz_1e21_V_per_m2": 3.45, "asymmetry": 0.29, "Vzz_axis": "at right angles to c", "isotope": "69Ga", "quadrupole_coupling_size_MHz": 14.3, "highest_NQR_line_MHz": 7.23}}}, "ground_state": {"method": "r²SCAN", "program": "dft", "energy_above_hull_meV_per_atom": 112, "magnetic_order": "none"}, "notes_on_the_results": {"notes": ["By Löwdin's projections, Ga's p orbital along the axis of Vzz holds 0.84 electrons, and the two across it 0.86 each on average. These counts move charge from anions to cations, so they compare only between sites with like neighbours, and to about 0.03 electron. In our tests an imbalance of under 0.2 electron followed the gradient poorly.", "At Mg1, Mg2 and Ag, a coarser mesh of k-points may change the gradient by up to a quarter, or by 0.04 × 10²¹ V/m² where it is small.", "Where the asymmetry is near 1, Vzz's sign and axis say little."]}, "run_times": {"this_property": ["r²SCAN single point with electric field gradients, 2 runs (13 atoms): 6 s (375 k-points) and 19 s (768 k-points) on 16 vCPUs.", "r²SCAN single point (13 atoms, 375 k-points): 13 s on 16 vCPUs (Intel Xeon).", "Together these used 10 vCPU-minutes."]}}